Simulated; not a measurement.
{"formula": "YAu2Si2", "space_group": "I4/mmm", "property": "relaxed structure and formation energy", "method": {"name": "r²SCAN", "program": "our DFT code", "known_error": "On alloys and other crystals with few anions or none in our tests, it missed measured formation enthalpies by 0.05 eV per atom and volumes by 1.5% on average. Its competing phases and elements may have used any of our builds. Put on one zero, their energies agreed within 0.13 meV per atom in nine of ten, but about one magnetic run in fifty ended in another state."}, "notes": ["A learned potential took the relaxation's first steps, and DFT finished it. No distortion of lower symmetry was looked for, except any that an order of spins or orbitals brings, so the crystal may be unstable against one.", "The values with spin–orbit coupling rest on a further run, with no atom moved. All the others leave it out. In our tests on six compounds, our DFT code and VASP differed by 0.01 eV per atom on average in the coupling's effect on the formation energy.", "The hull is built from a list of measured and predicted phases of these elements, in the same method. Most of those were relaxed by a learned potential and then loosely by DFT, which in a few left the potential's cell as it was.", "In our tests the cohesive energies of 22 transition metals missed by 0.4 eV per atom on average, and a compound carries its elements' errors in proportion.", "The states at the Fermi level are averaged over about 0.1 eV.", "The formation energy is relative to hcp Y (ferromagnetic in r²SCAN, unlike the real metal; the moments lower that metal by about 40 meV per Y atom), fcc Au and diamond Si.", "Our list of phases has no other structure of this formula, so none was compared."], "structure": {"cell": {"a": 4.248, "c": 10.182}, "sites": [["Y", "2a", 0, 0, 0], ["Au", "4d", 0, 0.5, 0.25], ["Si", "4e", 0, 0, 0.3875]], "relaxed_in": "r²SCAN", "before_relaxation": {"source": "a calculated one from the Materials Project", "space_group": "I4/mmm", "cell": {"a": 4.24, "c": 10.208}, "sites": [["Y", "2a", 0, 0, 0], ["Au", "4d", 0, 0.5, 0.25], ["Si", "4e", 0, 0, 0.3881]]}}, "values": {"formation_energy_eV_per_atom": -0.597, "energy_above_hull_meV_per_atom": 7, "cohesive_energy_eV_per_atom": 4.66, "band_gap_eV": 0.0, "states_at_fermi_level_per_eV_per_atom": 0.23, "unenhanced_sommerfeld_coefficient_mJ_per_K2_per_mol_of_atoms": 0.55, "density_g_per_cm3": 9.74, "volume_Å3_per_atom": 18.37, "magnetic_order": "none", "formation_energy_with_spin_orbit_eV_per_atom": -0.619, "band_gap_with_spin_orbit_eV": 0.0, "states_at_fermi_level_with_spin_orbit_per_eV_per_atom": 0.23, "dimensions_of_bonding": 3, "is_polar": false, "nearest_neighbours_Å": {"Si–Si": 2.29, "Au–Si": 2.54, "Y–Si": 3.21}, "neighbours": {"Y": "8 Si at 3.21 Å and 8 Au at 3.32 Å", "Au": "4 Si at 2.54 Å, 4 Au at 3.00 Å and 4 Y at 3.32 Å", "Si": "1 Si at 2.29 Å, 4 Au at 2.54 Å and 4 Y at 3.21 Å"}, "lowest_mixture_of_other_formulas": [{"formula": "Y2Au6Si3", "space_group": "P-62m", "share_of_atoms": 0.44, "formation_energy_eV_per_atom": -0.58, "structure_is_from": "Alexandria"}, {"formula": "Y3Au4Si4", "space_group": "Immm", "share_of_atoms": 0.44, "formation_energy_eV_per_atom": -0.793, "structure_is_from": "OQMD"}, {"formula": "Si", "share_of_atoms": 0.12}], "energy_above_that_mixture_meV_per_atom": 7}, "repeats": [{"of": "relaxation and ground state", "report": ["VASP relaxed YAu₂Si₂ again in r²SCAN, from our DFT code's structure but with its own starting spins, with VASP's own PAW files and energies of the elements. Our DFT code's values are in brackets.", "It has space group I4/mmm, with a = 4.252 Å (4.248 Å), c = 10.159 Å (10.182 Å), and no atom shifted by more than 0.002 Å within the cell.", "Formation energy: −0.591 eV per atom (−0.597).", "Volume: 18.36 Å³ per atom (18.37).", "Gap: 0.00 eV (0.00)."], "run_times": {"this_calculation": ["The learned potential PET-OMat, finite-difference Hessian to precondition DFT's relaxation (5 atoms): 13 s on 4 vCPUs (AMD EPYC)."]}}], "notes_on_the_results": {"notes": ["The relaxed crystal is itself among the listed phases, one from the Materials Project, and the Materials Project or the COD lists a sample in its space group.", "No lower state came from starting with parallel spins."]}, "run_times": {"relaxation_and_ground_state": ["Our DFT code, r²SCAN single point, 5 runs (5 atoms): from 6 s (128 k-points, spin-polarised) to 12 s (972 k-points) on 4 vCPUs (AMD EPYC), summing to 42 s.", "Our DFT code, r²SCAN relaxation (5 atoms, 400 k-points, 6 steps): 18 s on 4 vCPUs (AMD EPYC).", "Our DFT code, r²SCAN single point with band energies (5 atoms, 512 k-points, bands at 210 k-points): 19 s on 4 vCPUs (AMD EPYC).", "Our DFT code, r²SCAN single point with density of states (5 atoms, 243 k-points, 1,944-point k-mesh for the density of states): 12 s on 4 vCPUs (AMD EPYC).", "Our DFT code, r²SCAN+SOC single point with density of states (5 atoms, 243 k-points, 1,944-point k-mesh for the density of states): 10 s on 16 vCPUs (AMD EPYC).", "Together these used 8.7 vCPU-minutes."]}}